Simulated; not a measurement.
{"formula": "Ba4BiAsO", "space_group": "Cmcm", "property": "electric field gradients and quadrupole couplings", "method": {"name": "r²SCAN+rVV10", "program": "dft", "known_error": "In our tests on 74 crystals, 83 quadrupole couplings of various elements lay typically 10% from the measured ones, and within 25% four times in five, though small ones can be far off."}, "notes": ["The gradients are for atoms at rest. Vzz is the tensor's principal value of largest size. A coupling is the size of eQVzz/h, for the isotope's tabulated quadrupole moment Q (Stone, IAEA, INDC(NDS)-0833, 2021, and for Bi arXiv:2503.19488). A site's number counts its element's sites in the structure's order. The gradients are calculated with harder PAW data than usual, which can change the gradients at elements other than Bi by about a tenth.", "Spin–orbit coupling is left out, which can move the gradients at and beside Bi. In our tests it moved some heavy elements' by next to nothing, and Bi's in Bi₂Se₃ by over half.", "The remaining notes are on the crystal's structure and ground state.", "The ground state's two gaps alone don't show whether spin–orbit coupling has inverted the bands.", "Without spin–orbit coupling, the gap in r²SCAN+rVV10 of a compound of Pb, Bi or Po can be far wider than the real one, as it is in PbTe and Bi₂Te₃.", "With spin–orbit coupling a gap in r²SCAN+rVV10 is usually too narrow, unless the bands are inverted, so it needn't be nearer the real one than the gap without."], "caution": "Some of these results are doubtful; see the notes after them.", "values": {"sites": {"Ba1": {"Vzz_1e21_V_per_m2": -3.63, "asymmetry": 0.26, "isotope": "137Ba", "quadrupole_coupling_size_MHz": 20.7, "highest_NQR_line_MHz": 10.5}, "Ba2": {"Vzz_1e21_V_per_m2": -9.69, "asymmetry": 0.35, "isotope": "137Ba", "quadrupole_coupling_size_MHz": 55.3, "highest_NQR_line_MHz": 28.2}, "Ba3": {"Vzz_1e21_V_per_m2": -19.6, "asymmetry": 0.25, "isotope": "137Ba", "quadrupole_coupling_size_MHz": 112, "highest_NQR_line_MHz": 56.4}, "Bi": {"Vzz_1e21_V_per_m2": -12.7, "asymmetry": 0.8, "Vzz_axis": "along b (towards a neighbouring Ba)", "isotope": "209Bi", "quadrupole_coupling_size_MHz": 129, "highest_NQR_line_MHz": 20.4}, "As": {"Vzz_1e21_V_per_m2": -4.78, "asymmetry": 0.86, "isotope": "75As", "quadrupole_coupling_size_MHz": 36.0, "highest_NQR_line_MHz": 20.1}, "O": {"Vzz_1e21_V_per_m2": 4.12, "asymmetry": 0.02, "isotope": "17O", "quadrupole_coupling_size_MHz": 2.55, "highest_NQR_line_MHz": 0.765}}}, "structure": {"cell": {"a": 7.333, "b": 18.042, "c": 7.379}, "sites": [["Ba", "4c", 0, 0.0649, 0.25], ["Ba", "4c", 0, 0.4143, 0.25], ["Ba", "8d", 0.25, 0.25, 0], ["Bi", "4c", 0, 0.6089, 0.25], ["As", "4c", 0, 0.8825, 0.25], ["O", "4c", 0, 0.2635, 0.25]], "relaxed_in": "r²SCAN+rVV10", "starting_structure": "a calculated one from the Alexandria database"}, "ground_state": {"method": "r²SCAN+rVV10", "program": "dft", "energy_above_hull_meV_per_atom": 19, "magnetic_order": "none"}, "notes_on_the_results": {"notes": ["By Löwdin's projections, Bi's p orbital along the axis of Vzz holds 1.34 electrons, and the two across it 1.31 each on average. These counts move charge from anions to cations, so they compare only between sites with like neighbours, and to about 0.03 electron. In our tests an imbalance of under 0.2 electron followed the gradient poorly.", "Where the asymmetry is near 1, Vzz's sign and axis say little.", "The remaining notes are on the crystal's structure and ground state.", "The crystal lies 19 meV per atom above another structure of this formula, one from OQMD in space group I4mm."]}, "run_times": {"this_property": ["r²SCAN+rVV10 single point with electric field gradients (14 atoms, 72 k-points, 800 eV cutoff): 2.1 min on 4 vCPUs (AMD EPYC).", "r²SCAN+rVV10 single point (14 atoms, 72 k-points): 50 s on 4 vCPUs (AMD EPYC).", "Together these used 12 vCPU-minutes."]}}